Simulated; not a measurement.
{"formula": "C20H20Br4O8", "space_group": "P-1", "property": "electric field gradients and quadrupole couplings", "method": {"name": "r²SCAN+rVV10", "program": "dft", "known_error": "In our tests on 74 crystals, 83 quadrupole couplings of various elements lay typically 10% from the measured ones, and within 25% four times in five, though small ones can be far off."}, "notes": ["The gradients are for atoms at rest. Vzz is the tensor's principal value of largest size. A coupling is the size of eQVzz/h, for the isotope's tabulated quadrupole moment Q (Stone, IAEA, INDC(NDS)-0833, 2021). A site's number counts its element's sites in the structure's order.", "Our tests had no ²H. Where water or a CH₃, NH₃ or NH₄ group turns, a measured coupling is an average, and can be far smaller."], "caution": "Some of these results are doubtful; see the notes after them.", "values": {"sites": {"C1": {"Vzz_1e21_V_per_m2": -3.25, "asymmetry": 0.97}, "C2": {"Vzz_1e21_V_per_m2": 4.69, "asymmetry": 0.27}, "C3": {"Vzz_1e21_V_per_m2": -3.03, "asymmetry": 0.87}, "C4": {"Vzz_1e21_V_per_m2": 4.74, "asymmetry": 0.22}, "C5": {"Vzz_1e21_V_per_m2": -1.38, "asymmetry": 0.92}, "C6": {"Vzz_1e21_V_per_m2": 4.87, "asymmetry": 0.28}, "C7": {"Vzz_1e21_V_per_m2": 3.5, "asymmetry": 0.01}, "C8": {"Vzz_1e21_V_per_m2": 3.03, "asymmetry": 0.47}, "C9": {"Vzz_1e21_V_per_m2": 4.79, "asymmetry": 0.21}, "C10": {"Vzz_1e21_V_per_m2": 3.5, "asymmetry": 0.5}, "H1": {"Vzz_1e21_V_per_m2": 2.72, "asymmetry": 0.04, "isotope": "2H", "quadrupole_coupling_size_MHz": 0.188, "highest_NQR_line_MHz": 0.143}, "H2": {"Vzz_1e21_V_per_m2": 2.69, "asymmetry": 0.07, "isotope": "2H", "quadrupole_coupling_size_MHz": 0.186, "highest_NQR_line_MHz": 0.143}, "H3": {"Vzz_1e21_V_per_m2": 2.6, "asymmetry": 0.07, "isotope": "2H", "quadrupole_coupling_size_MHz": 0.18, "highest_NQR_line_MHz": 0.138}, "H4": {"Vzz_1e21_V_per_m2": 2.75, "asymmetry": 0.04, "isotope": "2H", "quadrupole_coupling_size_MHz": 0.19, "highest_NQR_line_MHz": 0.145}, "H5": {"Vzz_1e21_V_per_m2": 2.68, "asymmetry": 0.08, "isotope": "2H", "quadrupole_coupling_size_MHz": 0.185, "highest_NQR_line_MHz": 0.142}, "H6": {"Vzz_1e21_V_per_m2": 2.85, "asymmetry": 0.07, "isotope": "2H", "quadrupole_coupling_size_MHz": 0.197, "highest_NQR_line_MHz": 0.151}, "H7": {"Vzz_1e21_V_per_m2": 2.67, "asymmetry": 0.07, "isotope": "2H", "quadrupole_coupling_size_MHz": 0.185, "highest_NQR_line_MHz": 0.142}, "H8": {"Vzz_1e21_V_per_m2": 2.76, "asymmetry": 0.05, "isotope": "2H", "quadrupole_coupling_size_MHz": 0.191, "highest_NQR_line_MHz": 0.145}, "H9": {"Vzz_1e21_V_per_m2": 2.85, "asymmetry": 0.05, "isotope": "2H", "quadrupole_coupling_size_MHz": 0.197, "highest_NQR_line_MHz": 0.15}, "H10": {"Vzz_1e21_V_per_m2": 2.84, "asymmetry": 0.05, "isotope": "2H", "quadrupole_coupling_size_MHz": 0.196, "highest_NQR_line_MHz": 0.15}, "O1": {"Vzz_1e21_V_per_m2": 15.4, "asymmetry": 0.4, "isotope": "17O", "quadrupole_coupling_size_MHz": 9.56, "highest_NQR_line_MHz": 2.79}, "O2": {"Vzz_1e21_V_per_m2": 15.1, "asymmetry": 0.44, "isotope": "17O", "quadrupole_coupling_size_MHz": 9.36, "highest_NQR_line_MHz": 2.71}, "O3": {"Vzz_1e21_V_per_m2": -14.7, "asymmetry": 0.05, "isotope": "17O", "quadrupole_coupling_size_MHz": 9.09, "highest_NQR_line_MHz": 2.73}, "O4": {"Vzz_1e21_V_per_m2": -14.7, "asymmetry": 0.06, "isotope": "17O", "quadrupole_coupling_size_MHz": 9.08, "highest_NQR_line_MHz": 2.72}, "Br1": {"Vzz_1e21_V_per_m2": 73.6, "asymmetry": 0.03, "Vzz_axis": "towards a neighbouring C", "isotope": "79Br", "quadrupole_coupling_size_MHz": 549, "highest_NQR_line_MHz": 275}, "Br2": {"Vzz_1e21_V_per_m2": 70.3, "asymmetry": 0.05, "Vzz_axis": "towards a neighbouring C", "isotope": "79Br", "quadrupole_coupling_size_MHz": 525, "highest_NQR_line_MHz": 262}}}, "structure": {"cell": {"a": 6.841, "b": 7.637, "c": 11.868, "alpha": 100.77, "beta": 96.62, "gamma": 106.76}, "sites": [["C", "2i", 0.0179, 0.1215, 0.1969], ["C", "2i", 0.0993, 0.2595, 0.5086], ["C", "2i", 0.1055, 0.2261, 0.8871], ["C", "2i", 0.1494, 0.6361, 0.1601], ["C", "2i", 0.1441, 0.0452, 0.8824], ["C", "2i", 0.1681, 0.2725, 0.3935], ["C", "2i", 0.3165, 0.0243, 0.9432], ["C", "2i", 0.3522, 0.8445, 0.9232], ["C", "2i", 0.3702, 0.6914, 0.2185], ["C", "2i", 0.4737, 0.1787, 0.0249], ["H", "2i", 0.0645, 0.7552, 0.4967], ["H", "2i", 0.0433, 0.5562, 0.2076], ["H", "2i", 0.133, 0.5503, 0.0727], ["H", "2i", 0.1376, 0.1506, 0.545], ["H", "2i", 0.1629, 0.4024, 0.3697], ["H", "2i", 0.237, 0.7243, 0.8638], ["H", "2i", 0.3234, 0.2611, 0.3929], ["H", "2i", 0.4151, 0.5675, 0.224], ["H", "2i", 0.476, 0.7822, 0.1766], ["H", "2i", 0.4521, 0.315, 0.0428], ["O", "2i", 0.0195, 0.114, 0.3087], ["O", "2i", 0.0968, 0.8034, 0.1513], ["O", "2i", 0.1311, 0.2483, 0.1644], ["O", "2i", 0.2336, 0.3816, 0.9181], ["Br", "2i", 0.247, 0.4958, 0.6231], ["Br", "2i", 0.4131, 0.8353, 0.3799]], "relaxed_in": "r²SCAN+rVV10", "starting_structure": "a measured one from the Crystallography Open Database"}, "ground_state": {"method": "r²SCAN+rVV10", "program": "dft", "energy_above_hull_meV_per_atom": 264, "magnetic_order": "none"}, "notes_on_the_results": {"notes": ["By Löwdin's projections, Br1's p orbital along the axis of Vzz holds 1.22 electrons, and the two across it 1.96 each on average; Br2's p orbital along the axis of Vzz holds 1.24 electrons, and the two across it 1.97 each on average. These counts move charge from anions to cations, so they compare only between sites with like neighbours, and to about 0.03 electron. In our tests such counts followed large changes of a gradient, but not always those of about 10%.", "Where the asymmetry is near 1, Vzz's sign and axis say little.", "The remaining notes are on the crystal's structure and ground state.", "Its volume ends 5% smaller than in the measured structure from which it began. The calculation leaves out thermal and zero-point expansion.", "In our tests on crystals of molecules, so narrow a gap in r²SCAN+rVV10 was typically 25 to 40% narrower than HSE06's, which may itself be too narrow."]}, "run_times": {"this_property": ["r²SCAN+rVV10 single point with electric field gradients (52 atoms, 84 k-points): 16 s on 16 vCPUs (AMD EPYC).", "r²SCAN+rVV10 single point (52 atoms, 84 k-points): 68 s on 16 vCPUs (Intel Xeon).", "Together these used 22 vCPU-minutes."]}}